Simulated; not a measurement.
{"formula": "Pd2TiIn", "space_group": "Fm-3m", "property": "vacancy", "of": {"defect": "Ti vacancy", "charge": 0}, "method": {"name": "r²SCAN supercell, relaxed in a fixed cell", "program": "dft", "known_error": "In 25 pure metals the vacancy's energy was 0.3 eV from the measured one on average and up to 1.1 eV off; no alloy or metallic compound was checked, and of magnetic compounds only two oxides, whose O vacancies were 0.3 and 0.9 eV too high."}, "notes": ["It is in a supercell of 64 atoms that repeats every 11.1 Å.", "In the compound the chemical potential of Ti is at most its element's, and wherever it is lower, the vacancy costs less by as much."], "caution": "Some of these results are doubtful; see the notes after them.", "values": {"formation_energy_with_its_atom_put_in_its_element_eV": 1.57, "the_same_with_no_atom_moved_eV": 1.88, "element_as": "ω-Ti (space group P6/mmm, lower in r²SCAN than its usual form)", "change_of_net_moment_muB": 0.0}, "structure": {"cell": {"a": 6.401}, "sites": [["Pd", "8c", 0.25, 0.25, 0.25], ["Ti", "4a", 0, 0, 0], ["In", "4b", 0.5, 0.5, 0.5]], "relaxed_in": "r²SCAN", "starting_structure": "a calculated one from the Materials Cloud three-dimensional crystals database, as copied in the data set Massive Atomic Diversity"}, "ground_state": {"method": "r²SCAN", "program": "dft", "energy_above_hull_meV_per_atom": 0, "magnetic_order": "none"}, "notes_on_the_results": {"notes": ["The energy with no atom moved is rough, since it adds the gain by relaxing as found on the relaxation's coarser k-points.", "Relaxing moves the nearest atoms: 8 Pd by 0.13 Å outwards; 6 In by 0.12 Å inwards.", "The final run's finer k-points raised the vacancy's energy by 0.10 eV, which is included. A learned potential (PET-OMat) gave DFT its first guess. It finds the crystal itself ready to distort, which may be its own error, so it didn't look for other minima, and one may be lower.", "The remaining notes are on the crystal's structure and ground state.", "Learned potentials relaxed some other structures of this formula and put them higher, and DFT didn't calculate them, so one may still be lower."]}, "run_times": {"this_property": ["The learned potential PET-OMat, relaxations of a supercell with a vacancy (63 atoms, 1 defect position): 36 s on 16 vCPUs (AMD EPYC).", "r²SCAN relaxation in a fixed cell, 2 runs (3×3×3 k-mesh): 18 s (64 atoms, 4 steps) and 20 s (63 atoms, 5 steps) on 16 vCPUs (AMD EPYC).", "r²SCAN single point, 4 runs (63 atoms): from 14 s (3×3×3 k-mesh) to 46 s (6×6×6 k-mesh) on 16 vCPUs (AMD EPYC), summing to 1.9 min.", "r²SCAN single point, 2 runs (4 atoms): 3 s (432 k-points) and 4 s (3,456 k-points) on 4 vCPUs.", "Together these used 51 vCPU-minutes.", "Its runs, timed or not, include those on the perfect crystal, but not any shared ones behind its element's energy."]}}